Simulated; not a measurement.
{"material": "Fm-3m NdSe(100) on Fm-3m HoAs(100)", "family": "joints between two conductors", "design": {"substrate": "HoAs", "film": "NdSe", "fit": 1}, "method": "One abrupt interface between two stoichiometric slabs in vacuum, at 0 K, with the film strained to the substrate. Indices are on the axes of each space group's standard setting. Each crystal was relaxed beforehand in r²SCAN+rVV10 in VASP. The learned potential PET-MAD ranked its faces and endings, and with D3 chose the arrangement, and but for magnetic metals and some other magnets set the film's thinning and inner displacements and each slab's far face, which DFT holds as they are. r²SCAN+rVV10 in our DFT code (PAW, 480 eV, dipole correction) relaxed up to 6 Å on each side of the interface, and the same atoms of each slab alone, for up to three pairs of endings. The values are those of the pair with the highest work of separation less the cost of its two cuts, which is the potential's less what the bare slabs gain in DFT.", "check_against_measurements": {"summary": "The works were compared with published values for 30 pairs. The 6 pairs of solid elements, whose values rest on estimated surface energies, were 0.27 J/m² off (root mean square), but the 24 of a metal on a carbide, nitride or boride, mostly measured as liquid drops and then raised by 28% (the median by which the solid metals' calculated surface energies exceed their liquids' measured surface tensions), were 1.3 J/m² too high on average, and their differences hardly beat predicting none (1.15 against 1.26 J/m²). The work functions of 41 faces, nearly all of elements, were 0.31 eV off, and 0.11 eV too low on average. Works between other compounds, and the distance, are unchecked. About a fifth of the library was added after this comparison: most of its magnets, ordered alloys and semimetals, every crystal of over 24 atoms, and those with Pr, Nd or a noble gas.", "properties": {"work of separation": {"bar": "missed, with an error in a change of 1.18 J/m², against a bar of 0.45 and 1.44 for predicting no change", "least_change_taken_as_resolved": "1.45 J/m²"}, "contact potential": {"bar": "missed, with an error in a change of 0.41 eV, against a bar of 0.30 and 0.82 for predicting no change", "least_change_taken_as_resolved": "0.45 eV"}}}, "known_limit": "Where our DFT code holds a lanthanide's 4f shell in the core, it uses pslibrary's PAW files with an added f projector. That projector was set by agreement with VASP, so a repeat in VASP isn't wholly independent.", "warnings": ["The 4f electrons of Nd and Ho are held in the core, as for a trivalent atom, by pslibrary's PAW files with an added f projector that was set by agreement with VASP.", "Nothing tests how far the two crystals would react in time, or whether this interface could be grown. Other faces, endings or oxygen contents can give very different values."], "caution": "Some of these results are doubtful; see the notes after them.", "substrate": {"formula": "HoAs", "space_group": "Fm-3m", "lattice_lengths_A": [5.763, 5.763, 5.763], "face": "(100)", "cells_in_the_ending": 1, "outer_planes_before_relaxing": "HoAs, HoAs at 2.9 Å", "on_the_relaxed_bare_face": "each element's outermost atom lies at a depth of 0.0 Å for As and 0.2 Å for Ho", "bare_work_function_eV": 4.04}, "film": {"formula": "NdSe", "space_group": "Fm-3m", "lattice_lengths_A": [5.956, 5.956, 5.956], "face": "(100)", "cells_in_the_ending": 1, "outer_planes_before_relaxing": "NdSe, NdSe at 3.0 Å", "on_the_relaxed_bare_face": "each element's outermost atom lies at a depth of 0.0 Å for Se and 0.5 Å for Nd", "note": "The lattice lengths are the unstrained crystal's, and the bare levels the strained film's.", "bare_work_function_eV": 2.83}, "fit": "1 cell of NdSe(100) on 1 of HoAs(100), with [01-1] along [011], in 16.6 Å² and 16 atoms; the film is strained by −3.2% and −3.2% in the plane and +0.8% along its normal", "values": {"work_of_separation_J_per_m2": 1.73, "shortest_distance_across_A": 2.93, "contact_potential_eV": -1.21}, "standard_errors": {}, "definitions": {"work_of_separation_J_per_m2": "The energy to part the interface into two relaxed slabs, with the film still strained.", "shortest_distance_across_A": "The shortest distance between an atom of the substrate and one of the film.", "contact_potential_eV": "The film's work function less the substrate's, on the bare faces that join."}, "search": ["the learned potential PET-MAD, with D3's dispersion, relaxed 32 placings, and has a work of separation of 1.58 J/m² for this one", "HoAs ends, before relaxing and in one cell of its face, in HoAs, HoAs at 2.9 Å", "NdSe ends, before relaxing and in one cell of its face, in NdSe, NdSe at 3.0 Å", "the potential has no spin, and was given Y in place of Ho and La in place of Nd"], "other_endings": [], "bonding": "shortest distance across 2.93 Å (Nd–As, the film's atom first); contacts within 1.17 times their covalent radii and 0.7 Å of both atoms' shortest: Nd–As 6.0 per nm² at 2.93 Å, Se–Ho 6.0 per nm² at 2.98 Å", "structure": {"cell_A": [[4.075, 0.0, 0.0], [0.0, 4.075, 0.0], [0.0, 0.0, 34.56]], "symbols": "Ho As Ho As Ho As Ho As Nd Se Nd Se Nd Se Nd Se", "substrate_atoms": 8, "positions_from_the_learned_potential_A": [[2.04, 2.04, 6.83], [4.07, 0.01, 6.68], [4.07, 0.0, 9.63], [2.04, 2.04, 9.66], [2.04, 2.04, 12.53], [0.0, 0.0, 12.55], [0.01, 0.0, 15.41], [2.04, 2.04, 15.45], [0.01, 4.07, 27.49], [2.05, 2.03, 27.88], [2.05, 2.03, 24.6], [0.01, 4.07, 24.56], [0.01, 4.07, 21.53], [2.05, 2.04, 21.52], [2.05, 2.03, 18.44], [0.01, 4.07, 18.42]], "relaxed_positions_A": [[2.04, 2.04, 6.83], [4.07, 0.01, 6.68], [4.07, 0.0, 9.63], [2.04, 2.04, 9.66], [2.04, 2.04, 12.52], [-0.0, 0.0, 12.53], [-0.0, 0.0, 15.37], [2.04, 2.04, 15.43], [0.0, 4.08, 27.24], [2.04, 2.04, 27.63], [2.04, 2.04, 24.36], [0.0, 4.08, 24.31], [0.0, 4.08, 21.44], [2.04, 2.04, 21.34], [2.04, 2.04, 18.35], [-0.0, 4.08, 18.35]], "largest_force_eV_per_A": 0.051}, "notes_on_the_results": {"warnings": ["HoAs has few states at its Fermi level, which its faces, strain or doping can therefore move, and it's calculated without spin–orbit coupling."]}, "run_times": ["structure search with the learned potential PET-MAD and D3 (16 atoms): 86 s on 16 vCPUs (AMD EPYC).", "r²SCAN+rVV10 relaxation of a slab in our DFT code, 3 runs (8 to 16 atoms): 15 to 25 s each on 16 vCPUs (AMD EPYC).", "r²SCAN+rVV10 single point of a slab in our DFT code, 3 runs (8 to 16 atoms): 14 to 63 s each on 16 vCPUs (AMD EPYC)."]}